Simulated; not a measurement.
{"formula": "PdP2", "space_group": "C2/c", "property": "barrier to an atom's migration", "of": {"atom": "P", "mechanism": "vacancy", "path": "the easiest that leads in all three directions"}, "method": {"name": "r²SCAN in a supercell, on paths from nudged elastic bands in the learned potential PET-MAD", "program": "Our DFT code, with UPET 0.3.1 and ASE 3.30 for the paths", "known_error": ""}, "notes": ["The barrier is the least energy, above the lowest form of one isolated vacancy, at which the hops that were found join into one network in three directions. The energy to make the vacancy, its binding to other defects, and zero-point motion are left out.", "The supercell has 48 atoms and repeats every 9.1 Å, with the crystal's lattice held. The supercell is neutral, but its vacancy may pass charge to the crystal's bands, and a real one may be charged.", "The potential's own figures and the size corrections come from structures that the learned potential PET-MAD relaxed and DFT didn't. The potential was trained on r²SCAN.", "Each energy has its own size correction, for the strain between the defect and its periodic copies, which the potential finds in a cell of 288 atoms.", "For such a defect a potential can be much farther from DFT than for a simple ion in a salt.", "The search follows a limited number of forms and hops, and can miss a lower path.", "Fixed settings of the search for hops, unless a run says otherwise: BFGS relaxes the defect's forms to 0.015 eV/Å or for 150 steps, whichever comes first. Each hop is first relaxed halfway along, in up to 5 of the roomiest ways past the atoms in between. Only hops that may bear on a barrier, and a few more, get a band, by one of those ways. Another way gets one only if its middle lies below that band's top, so a lower way can be missed. A band starts with 5 to 9 images between its ends, and has springs of 1 eV/Å² and the improved tangent. FIRE moves it to 0.3 eV/Å or for 25 steps, and then, with its top image climbing and looser limits for the others, to 0.04 eV/Å or for 80 steps. A band that passes a resting place is split there. A top image that hasn't settled is then moved on its own, by BFGS. A hop is given up if its ends relax to other places, if over 0.12 eV/Å is left on its top image, or if an atom jumps over 2.2 Å between images. In a larger cell BFGS relaxes each form and saddle to 0.01 eV/Å or for 110 steps, with a saddle kept from moving along its unstable mode, or along its band if none is found. It counts as lost there if its fastest atom's distance to one of its 4 nearest neighbours changes by over 0.3 Å. Any band still running 120 minutes into the search is stopped, and so is any relaxation at 180 minutes.", "Fixed settings of the denser bands in PET-MAD: up to 12 hops that still have no saddle, and may decide the easiest path or the barrier that was asked for, get such bands from two starts, and keep the lower. Those have 7 to 35 images between their ends, whatever number the run has set, and springs of 5 eV/Å². FIRE moves them whole for up to 250 steps, and only then do their top images climb, by BFGS. They are given up 220 minutes into the search, and in this potential the search's other two limits on time are 180 minutes longer than usual.", "Fixed settings of DFT's correction of a hop: it takes up to 10 quasi-Newton steps, which start from the potential's force constants and move no atom over 0.2 Å. They end once the next is predicted to change the energy by under 0.02 eV, or 0.06 after the last that is allowed, and that change is added. A saddle whose first forces reach 0.15 eV/Å (rms) is also tested by a step off it, if any step is left."], "caution": "Some of these results are doubtful; see the notes after them.", "structure": {"cell": {"a": 6.894, "b": 5.864, "c": 5.887, "beta": 121.67}, "sites": [["Pd", "4c", 0.25, 0.25, 0], ["P", "8f", 0.1862, 0.1241, 0.334]], "relaxed_in": "r²SCAN", "starting_structure": "a calculated one from the Materials Project"}, "values": {"barrier_in_all_three_directions_eV": 2.81, "hops_calculated_in_DFT": [{"between": "two P sites", "length_Å": 3.28, "direction": "along ⟨012⟩", "saddle_above_the_lowest_form_eV": 2.81}], "neighbours_of_the_moving_atom": {"at_the_limiting_saddle": "3 Pd at 2.32 to 2.65 Å and 2 P at 2.21 to 2.37 Å", "nearest_other_atom_there": "P at 2.70 Å", "nearest_Pd_there_had_they_not_moved": "2.20 to 2.65 Å", "nearest_Pd_when_it_is_on_its_lattice_site": "2 at 2.35 Å"}, "size_correction_in_the_barrier_eV": 0.0, "by_the_learned_potential_alone": {"barrier_in_all_three_directions_eV": 2.3, "energies_along_the_limiting_hop_without_size_correction_eV": [0.0, 0.5, 1.89, 2.3, 2.15, 1.94, 1.52, 0.42, 0.01], "limiting_hop_bows_by_Å": 0.6}}, "ground_state": {"method": "r²SCAN", "program": "our DFT code", "energy_above_hull_meV_per_atom": 0, "magnetic_order": "none"}, "repeats": [{"of": "a search for hops corrected by DFT", "report": ["Barrier for P by vacancies in a neutral cell, with the same supercell, vacancy and saddle calculated again in VASP: 2.80 eV. The barrier includes the same 0.00 eV for the cell's size, from structures that the potential relaxed and DFT didn't.", "Only the lowest vacancy and the limiting saddle were repeated. The hops, and any correction for the cell's size, come from structures that the potential relaxed and DFT didn't."]}], "notes_on_the_results": {"notes": ["The path also needs 2 other kinds of hop, with lower saddles, which this calculation left to the potential.", "The supercell's net moment is 1.0 μB with the vacancy at rest, and 0.0 at the saddle. Each was started from one pattern of spins, and other states of the spins or orbitals, which weren't searched, could shift the barrier.", "On the potential's vacancy and saddle, r²SCAN found forces of 0.15 eV/Å (rms). Relaxing them in r²SCAN moved atoms by up to 0.16 Å. That took 1 step for the vacancy and 2 steps for the saddle.", "Of 13 candidate hops, the potential has a finished band for 8. With no correction for the cell's size, it has the limiting hop's top at 2.30 eV. The lowest hops that this calculation left to the potential are one of 2.21 Å along [201], with its top at 0.22 eV; one of 2.23 Å, at 0.87 eV; one of 3.47 Å along ⟨212⟩, at 1.80 eV. Those with no finished band include one of 4.70 Å, whose roughly relaxed middle lies at 2.85 eV.", "The easiest path, which crosses the crystal along [101], takes 0.93 eV, by a calculation that rests partly on structures which only the potential relaxed.", "In the supercell the potential has 0.87 eV for the saddle that limits its own easiest path, and on the same structures, with no atom moved, a second potential, PET-OMat, has 0.91 eV.", "The remaining notes are on the crystal's structure and ground state.", "At its size, the gap in r²SCAN is typically 20 to 40% too narrow, by our tests, and can be under half the real one."]}, "run_times": {"this_property": ["The learned potential PET-MAD, relaxations and nudged elastic bands for a vacancy's hops, then single points of the smaller cell in PET-OMat (47 atoms, at least 8 paths, minima and saddles relaxed again with 287 atoms): 13 min on 16 vCPUs (AMD EPYC).", "The learned potential PET-MAD, finite-difference Hessian to precondition DFT's steps, 2 runs (47 atoms): 36 to 38 s each on 4 vCPUs (AMD EPYC).", "Our DFT code, r²SCAN single point, 6 runs (47 atoms, 9 k-points, spin-polarised): 19 to 56 s each on 16 vCPUs (AMD EPYC), summing to 3.4 min.", "Together these used 4.5 vCPU-hours."]}}